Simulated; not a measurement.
{"formula": "C18H10O3S3", "space_group": "P-1", "property": "effective masses", "method": {"name": "r²SCAN+rVV10 without spin–orbit coupling or phonons, as the bare bands' conductivity masses, averaged over each edge's carriers at 300 K", "program": "The DFT code and BoltzTraP2 26.3.1"}, "notes": ["A carrier's mass is the harmonic mean over directions.", "The distance to the next band is the least at one k-point, among the states within 0.1 eV of the edge.", "A density-of-states mass gives the effective density of states at 300 K, and can lie under the conductivity mass where a band isn't parabolic.", "Coordinates of k are in the reciprocal axes of the conventional cell."], "caution": "The crystal's structure or ground state is in some doubt; see the notes after the results.", "structure": {"cell": {"a": 7.606, "b": 8.731, "c": 12.273, "alpha": 96.46, "beta": 96.08, "gamma": 112.85}, "sites": [["C", "2i", 0.0047, 0.1551, 0.2526], ["C", "2i", 0.1069, 0.3311, 0.4387], ["C", "2i", 0.1353, 0.3993, 0.5551], ["C", "2i", 0.1414, 0.3182, 0.2511], ["C", "2i", 0.1701, 0.645, 0.1576], ["C", "2i", 0.2072, 0.7775, 0.096], ["C", "2i", 0.201, 0.4161, 0.3588], ["C", "2i", 0.2084, 0.3627, 0.1446], ["C", "2i", 0.2218, 0.5203, 0.111], ["C", "2i", 0.2691, 0.1648, 0.8026], ["C", "2i", 0.2863, 0.752, 0.0036], ["C", "2i", 0.2868, 0.5735, 0.59], ["C", "2i", 0.3299, 0.649, 0.7012], ["C", "2i", 0.3646, 0.5811, 0.3953], ["C", "2i", 0.3922, 0.661, 0.5127], ["C", "2i", 0.4263, 0.1006, 0.3425], ["C", "2i", 0.4733, 0.8108, 0.7348], ["C", "2i", 0.4658, 0.1761, 0.453], ["H", "2i", 0.1055, 0.6396, 0.2325], ["H", "2i", 0.1728, 0.8855, 0.1158], ["H", "2i", 0.1964, 0.2051, 0.7375], ["H", "2i", 0.2505, 0.5779, 0.7602], ["H", "2i", 0.3245, 0.8335, 0.9422], ["H", "2i", 0.3156, -0.0263, 0.3165], ["H", "2i", 0.3415, 0.2692, 0.8713], ["H", "2i", 0.3753, 0.1243, 0.7708], ["H", "2i", 0.3866, 0.1111, 0.5142], ["H", "2i", 0.5107, 0.8682, 0.8216], ["O", "2i", 0.0381, 0.3195, 0.6203], ["O", "2i", 0.2412, 0.2589, 0.0828], ["O", "2i", 0.4801, 0.6446, 0.3344], ["S", "2i", 0.0517, 0.8719, 0.6164], ["S", "2i", 0.0976, 0.0025, 0.8612], ["S", "2i", 0.3136, 0.5673, 0.9901]], "relaxed_in": "r²SCAN+rVV10", "starting_structure": "a measured one from the Crystallography Open Database"}, "values": {"electron_mass_mₑ": 4.9, "electron_masses_by_direction_mₑ": {"at 11° from the normal to the bc plane": 2.6, "at 5° from b": 5.2, "at 4° from the normal to the ab plane": 38}, "electron_density_of_states_mass_mₑ": 4.0, "effective_density_of_conduction_states_at_300_K_per_cm3": 2e+20, "conduction_bottom_at": "zone-boundary point k = (0, 0, 0.5)", "distance_to_the_next_conduction_band_eV": 0.36, "hole_mass_mₑ": 4.4, "hole_masses_by_direction_mₑ": {"at 23° from [110]": 2.7, "at 25° from a": 4.5, "at 11° from [011]": 12}, "hole_density_of_states_mass_mₑ": 4.1, "effective_density_of_valence_states_at_300_K_per_cm3": 2e+20, "valence_top_at": "zone-boundary point k = (0, 0.5, 0)", "distance_to_the_next_valence_band_eV": 0.1}, "ground_state": {"method": "r²SCAN+rVV10", "program": "dft", "energy_above_hull_meV_per_atom": 240, "magnetic_order": "none"}, "notes_on_the_results": {"notes": ["The remaining notes are on the crystal's structure and ground state.", "Its volume ends 7% smaller and its cell's a ends 8% shorter than in the measured structure from which it began. The calculation leaves out thermal and zero-point expansion.", "In our tests on crystals of molecules, so narrow a gap in r²SCAN+rVV10 was typically 25 to 40% narrower than HSE06's, which may itself be too narrow."], "on_the_method": {"known_error": "We have no test on crystals of molecules or on bands as narrow as its electrons' and holes', whose masses depend strongly on the functional, and whose real carriers often hop as small polarons."}}, "run_times": {"this_property": ["r²SCAN+rVV10 single point with band energies, 5 runs (68 atoms, 18 k-points): from 28 s (bands at 42 k-points) to 2.2 min (bands at 296 k-points) on 16 vCPUs (Intel Xeon), summing to 6.9 min.", "BoltzTraP2, band interpolation and Boltzmann transport (68 atoms, 4 bands, 382 irreducible k-points): 3 s on 4 vCPUs (AMD EPYC).", "Together these used 1.8 vCPU-hours."]}}